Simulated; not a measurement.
{"formula": "Ca2BiO2(AsO4)", "space_group": "Cmc2_1", "property": "Seebeck coefficient against doping and temperature", "of": {"carriers": "electrons"}, "method": {"name": "Boltzmann equation at a constant relaxation time, on r²SCAN's bands with spin–orbit coupling", "program": "The DFT code and BoltzTraP2 26.3.1"}, "notes": ["BoltzTraP2 interpolated the bands from 108 k-points that symmetry leaves distinct, and misses further points near the edges by about 1 meV.", "Each mass is that of one parabolic band with as many electrons and the same conductivity or Seebeck coefficient.", "The values without an axis are for grains of all orientations side by side.", "While one sign of carrier conducts, the coefficient depends on how the relaxation time changes with energy, and not on its length. The second set of values has scattering in proportion to the density of states, which in doped crystals missed measurements by more, nearly always falling short, and sometimes had the wrong sign.", "The highest power factor is sought among the dopings of 10¹⁷ to 10²¹ per cm³ that give the coefficient the carriers' own sign, and leave the Fermi level within 0.5 eV of the gap.", "Doping only moves the Fermi level in the static crystal's bands, which is crude at 10²¹ per cm³. Phonon drag and polarons are left out, and whether the crystal can be so doped or so heated isn't calculated.", "The remaining notes are on the crystal's structure and ground state.", "With spin–orbit coupling a gap in r²SCAN is usually too narrow, so it needn't be nearer the real one than the gap without."], "caution": "Some of these results are doubtful; see the notes after them.", "structure": {"cell": {"a": 8.872, "b": 11.927, "c": 5.553}, "sites": [["Ca", "8b", 0.1973, 0.1061, 0], ["Bi", "4a", 0, 0.4099, 0.0096], ["As", "4a", 0, 0.1821, 0.4561], ["O", "4a", 0, 0.0522, 0.3276], ["O", "4a", 0, 0.1823, 0.7599], ["O", "8b", 0.1523, 0.4977, 0.7498], ["O", "8b", 0.1566, 0.2447, 0.344]], "relaxed_in": "r²SCAN", "starting_structure": "a measured one from the Crystallography Open Database"}, "values": {"net_doping_per_cm3": [1e+18, 1e+19, 1e+20, 1e+21], "seebeck_coefficient_microvolt_per_K": {"300 K": [-572, -375, -190, -40], "600 K": [-652, -454, -258, -72], "900 K": [-687, -488, -290, -93]}, "seebeck_coefficient_with_scattering_by_density_of_states_microvolt_per_K": {"300 K": [-508, -313, -140, -43], "600 K": [-617, -419, -230, -75], "900 K": [-670, -472, -277, -98]}, "seebeck_coefficient_by_axis_microvolt_per_K": {"a": {"300 K": [-559, -362, -174, -21], "600 K": [-628, -430, -233, -40], "900 K": [-656, -458, -259, -53]}, "b": {"300 K": [-569, -372, -186, -33], "600 K": [-646, -448, -251, -53], "900 K": [-673, -474, -275, -64]}, "c": {"300 K": [-577, -380, -195, -44], "600 K": [-660, -462, -265, -79], "900 K": [-695, -496, -298, -102]}}, "conductivity_over_relaxation_time_1e18_per_ohm_m_s": {"300 K": [0.026, 0.26, 2.5, 21], "600 K": [0.023, 0.23, 2.3, 20], "900 K": [0.021, 0.21, 2.1, 18]}, "conductivity_over_relaxation_time_by_axis_1e18_per_ohm_m_s": {"a": {"300 K": [0.018, 0.18, 1.7, 9.8], "600 K": [0.014, 0.14, 1.4, 8.7], "900 K": [0.012, 0.12, 1.1, 7.5]}, "b": {"300 K": [0.0049, 0.049, 0.47, 3.7], "600 K": [0.0043, 0.043, 0.42, 3.3], "900 K": [0.0037, 0.037, 0.37, 2.8]}, "c": {"300 K": [0.054, 0.54, 5.3, 49], "600 K": [0.051, 0.51, 5.1, 47], "900 K": [0.049, 0.49, 4.9, 45]}}, "fermi_level_above_the_conduction_band_bottom_eV": {"300 K": [-0.1, -0.04, 0.03, 0.19], "600 K": [-0.27, -0.15, -0.02, 0.18], "900 K": [-0.45, -0.27, -0.08, 0.17]}, "conductivity_mass_in_electron_masses": {"300 K": [1.1, 1.1, 1.1, 1.4], "600 K": [1.2, 1.2, 1.2, 1.4], "900 K": [1.3, 1.3, 1.3, 1.5]}, "seebeck_mass_in_electron_masses": {"300 K": [1.8, 1.8, 1.9, 1.3], "600 K": [1.7, 1.7, 1.7, 1.2], "900 K": [1.5, 1.5, 1.5, 1.1]}, "highest_power_factor_over_relaxation_time_1e10_W_per_m_K2_s": {"300 K": 9.7, "600 K": 19, "900 K": 24}, "doping_at_that_power_factor_per_cm3": {"300 K": 2e+20, "600 K": 3e+20, "900 K": 4e+20}, "seebeck_coefficient_at_that_power_factor_microvolt_per_K": {"300 K": -143, "600 K": -172, "900 K": -182}, "gap_of_these_bands_eV": 3.45}, "ground_state": {"method": "r²SCAN", "program": "dft", "energy_above_hull_meV_per_atom": 0, "magnetic_order": "none"}, "notes_on_the_results": {"notes": ["The bands have a gap of 3.45 eV, against a gap of 3.80 eV without spin–orbit coupling.", "Within 0.3 eV of their bottom, the conduction bands have minima at a point near k = (0.62, 0.02, 0) (2 valleys, with one spin) and at the zone-boundary point k = (0.5, 0.5, 0) (2 valleys, with one spin, 0.04 eV higher). Here k is in the reciprocal axes of the conventional cell. Valleys with a barrier of under 15 meV between them count as one. Where the coupling parts the spins, a valley that is named for a point may lie beside it.", "The remaining notes are on the crystal's structure and ground state.", "Without spin–orbit coupling, a wide gap in r²SCAN of an oxide of Bi is typically within about 10% of the measured edge of absorption."], "on_the_method": {"known_error": "In our only tests with gaps over 1 eV in r²SCAN, on three oxides and TiCoSb, whose gaps reach 2.2 eV, it fell short of all 14 measured coefficients, typically by a third."}}, "run_times": {"this_property": ["r²SCAN+SOC single point with band energies, 3 runs (20 atoms, 36 k-points): from 28 s (bands at 7 k-points) to 2.2 min (bands at 97 k-points) on 16 vCPUs (AMD EPYC), summing to 3.6 min.", "BoltzTraP2, band interpolation and Boltzmann transport (20 atoms, 20 bands, 108 irreducible k-points): 9 s on 4 vCPUs (AMD EPYC).", "BoltzTraP2, band interpolation and search for valleys (20 atoms, 20 bands, 108 irreducible k-points): 4 s on 4 vCPUs (AMD EPYC).", "Together these used 59 vCPU-minutes."]}}